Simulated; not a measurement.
{"material": "amorphous SiO₂/largely crystalline HfO₂ with an oxide layer of 75% Ca and 25% Nb", "family": "dipole layers between amorphous silica and largely crystalline hafnia", "design": {"dopant": "Nb", "codopant": "Ca", "share": 75}, "added_cations_1e14_per_cm2": {"Ca": 5.44, "Nb": 1.81}, "method": "Learned potentials made this structure. NEP89 quenched the two films, and PET-MAD relaxed them, and then, with every mass set to 25 u, melted the middle of the stack at 5000 K, held it at 3200 K for 4.5 ps, cooled it to 1400 K in 9 ps and then to 100 K, and relaxed it. r²SCAN at 500 eV (PAW, Γ point, dipole correction) then relaxed it for up to 12 steps, towards 0.12 eV/Å. Atoms tagged 0 stayed where the potentials put them, and those tagged 2 moved as one body. The undoped stacks' and crystalline oxides' values were calculated beforehand in the DFT code, with the same PAW files. A threshold shift is the vacuum step of a blank, which is the same stack with a layer of HfO₂, less this stack's.", "check_against_measurements": "This method missed its check: for six elements, differences between mean shifts were 0.32 V off, where 0.25 was allowed and predicting no change gives 0.44. That supports a large change's direction, and not its size. The other quantities are unchecked. No measured shift was compared for Ca. No measured shift was compared for Nb.", "limits": "There is no silicon channel, gate metal or fixed charge, and the layer was put at the interface by hand. The potentials have no explicit long-range electrostatics. PET-MAD's energies favour large dipoles more than r²SCAN's do, so it probably exaggerates differences between layers. The slab's free faces can set its gap. The melt's height is fixed by an assumed volume for each oxide, which the added thickness mostly repeats.", "note": "This is one small glass. Its step scatters from glass to glass by 0.6 to 1.2 V, depending on the layer, so only the mean of many is a prediction. A state's shares are as the DFT code divides it among the atoms, and another division would give other shares.", "zero_of_the_shifts": "The blank only adds HfO₂ to HfO₂, which should shift nothing, yet its vacuum step lies 0.26 ± 0.05 V from that of the stack with no layer, for an unknown cause. So the zero of these shifts is unsure by about that much, and those from the blank were mostly more negative than the measured ones.", "threshold_shift_of_all_cells_V": {"mean": -0.777, "standard_error": 0.077, "cells": 128, "mean_from_the_stack_with_no_layer": -0.513}, "r2SCAN": {"vacuum_step_hafnia_less_silica_eV": -0.345, "slab_gap_eV": 3.616, "highest_filled_state_shares": {"Si": 0.0, "O": 0.95, "Hf": 0.05, "Ca": 0.0, "Nb": 0.0}, "lowest_empty_state_shares": {"Si": 0.01, "O": 0.35, "Hf": 0.03, "Ca": 0.03, "Nb": 0.59}, "threshold_shift_V": -0.506, "largest_force_left_eV_per_angstrom": 0.073, "dopants": {"Ca": {"effective_coordination_number": 4.2, "oxygen_bond_angstrom": 2.319, "share_of_its_oxygens_on_Si": 0.48, "share_of_its_oxygens_on_Hf": 0.48}, "Nb": {"effective_coordination_number": 4.87, "oxygen_bond_angstrom": 1.927, "share_of_its_oxygens_on_Si": 0.09, "share_of_its_oxygens_on_Hf": 0.73}}, "Si_O_Si_bridges": 44, "oxygens_on_one_Si": 8, "O_O_bonds": 0}, "structure_from_the_learned_potentials": {"cell_angstrom": [10.5, 10.5, 29.0], "elements": "Si O Si O O O O O O Si O O O O Si Si O Si O Si O O O O Si O Si Si O O Si O O Si Si Si O O O Si O Si O O O Si Si Si Si O O O O O O O O O O O Si Si O O Si O O Si O O O O O O O Hf Hf O O Hf O O O Hf O O Hf O Hf O O Hf O Hf O O Hf Hf O O Hf O O Hf O O O O Hf Hf Hf O O O O O Hf O Hf O O O O O O O O Hf Hf O O O Hf Hf Hf O O O O O O Hf Hf O Ca Ca O O Ca O Nb O Ca O O O Ca O O Ca O Nb O", "tags": "0001010000110101000111100111100111110110010100100001100100011101111000111121211111212121212121111122121121212222111221222221121112212212122212221111111111111111111", "positions_angstrom": [[9.522, 5.212, 6.452], [1.116, 10.161, 7.663], [8.882, 2.516, 6.446], [6.685, 8.84, 14.273], [2.77, 6.05, 5.62], [8.746, 4.456, 16.373], [8.828, 3.955, 5.669], [6.67, 3.954, 9.018], [2.35, 8.626, 5.738], [1.227, 9.735, 6.073], [9.406, 7.165, 10.224], [4.89, 10.262, 16.003], [7.623, 1.512, 6.178], [4.108, 8.366, 10.001], [9.323, 7.994, 6.392], [2.902, 4.661, 9.256], [2.025, 3.406, 5.357], [4.542, 7.228, 8.903], [2.175, 1.933, 7.408], [4.051, 2.834, 11.412], [7.994, 1.588, 10.114], [0.158, 1.346, 9.187], [4.151, 4.02, 12.468], [5.944, 7.46, 8.084], [6.15, 8.318, 6.704], [3.435, 1.44, 11.826], [8.964, 6.622, 11.682], [10.229, 8.284, 9.436], [2.72, 0.175, 9.535], [8.635, 5.38, 7.82], [1.447, 2.0, 5.951], [4.655, 10.208, 13.374], [5.652, 2.543, 10.927], [3.221, 0.15, 12.774], [8.321, 0.591, 14.963], [0.187, 4.473, 10.905], [1.71, 0.561, 5.23], [3.41, 3.305, 9.971], [0.642, 3.875, 15.016], [3.375, 7.465, 6.188], [9.518, 6.581, 5.61], [5.688, 10.127, 14.606], [7.717, 8.217, 6.284], [4.198, 5.767, 9.592], [3.365, 7.484, 7.814], [2.111, 4.739, 6.334], [8.335, 8.546, 14.011], [8.258, 4.146, 8.795], [6.875, 0.624, 7.345], [3.033, 4.495, 7.629], [9.944, 7.774, 7.898], [6.739, 0.926, 14.599], [9.063, 2.015, 14.876], [5.924, 9.937, 6.797], [8.842, 2.826, 8.043], [9.606, 9.702, 9.977], [4.935, 7.755, 5.733], [0.576, 4.932, 6.832], [10.242, 9.147, 5.704], [1.345, 8.34, 9.799], [9.146, 0.616, 9.326], [6.572, 2.301, 9.63], [5.98, 1.523, 8.337], [1.434, 5.029, 9.864], [2.673, 9.174, 10.245], [9.251, 4.272, 10.074], [8.608, 7.496, 15.181], [1.67, 0.915, 8.56], [10.326, 1.927, 6.074], [8.086, 10.448, 8.19], [0.668, 3.178, 11.658], [2.637, 9.462, 11.833], [8.368, 1.09, 20.109], [1.426, 8.751, 19.471], [1.448, 4.647, 23.765], [2.856, 0.78, 15.943], [8.453, 6.092, 22.235], [2.175, 0.594, 13.889], [0.063, 3.835, 17.973], [10.303, 7.68, 19.668], [8.556, 3.639, 19.767], [1.413, 1.187, 20.084], [6.696, 2.256, 21.759], [10.302, 2.418, 19.639], [1.442, 2.204, 23.703], [5.118, 4.904, 16.263], [3.197, 3.5, 23.342], [1.518, 6.309, 20.125], [6.698, 3.506, 23.346], [3.416, 1.129, 17.937], [4.951, 9.898, 23.762], [3.129, 2.4, 19.57], [10.195, 7.499, 21.744], [3.215, 7.856, 19.677], [8.4, 10.299, 16.326], [3.262, 6.455, 18.17], [8.244, 0.02, 18.287], [4.969, 10.297, 18.425], [6.701, 10.226, 21.949], [8.454, 9.904, 23.76], [6.68, 2.535, 19.676], [3.201, 4.97, 21.95], [6.55, 1.244, 18.057], [6.716, 7.721, 19.606], [10.198, 10.226, 21.938], [5.061, 6.364, 20.023], [3.196, 2.249, 21.754], [1.075, 1.638, 16.195], [4.951, 0.841, 22.24], [10.201, 8.753, 23.328], [1.449, 0.838, 22.227], [10.19, 2.253, 21.748], [4.884, 3.583, 19.814], [9.562, 1.582, 17.887], [8.405, 6.387, 20.084], [8.449, 2.211, 23.711], [4.951, 6.089, 22.238], [4.311, 7.419, 15.249], [3.203, 8.752, 23.332], [6.711, 7.504, 21.753], [3.205, 7.498, 21.749], [3.203, 10.222, 21.941], [4.945, 4.65, 23.77], [10.224, 6.357, 18.105], [4.954, 8.93, 19.994], [1.451, 7.456, 23.697], [1.493, 3.683, 19.904], [1.588, 5.152, 18.461], [8.438, 5.064, 18.341], [8.461, 7.46, 23.71], [6.7, 4.977, 21.956], [8.751, 8.897, 19.394], [8.449, 0.845, 22.233], [1.45, 6.084, 22.231], [4.942, 5.028, 18.318], [4.944, 2.207, 23.716], [3.883, 2.327, 15.322], [4.956, 7.457, 23.708], [8.45, 4.655, 23.767], [10.2, 4.971, 21.946], [4.938, 1.084, 20.091], [6.706, 8.754, 23.338], [10.197, 3.5, 23.338], [1.452, 9.898, 23.753], [3.244, 4.423, 15.017], [6.425, 6.83, 15.802], [1.832, 6.166, 16.131], [6.794, 6.404, 18.023], [0.473, 1.986, 13.398], [6.69, 3.872, 18.119], [10.181, 2.911, 16.296], [8.928, 7.923, 12.652], [5.775, 5.047, 11.24], [3.152, 3.905, 17.999], [3.65, 8.832, 17.871], [8.96, 10.073, 13.874], [5.94, 2.724, 16.148], [10.245, 5.625, 12.03], [7.541, 5.937, 11.775], [10.209, 6.006, 15.425], [2.094, 9.229, 15.775], [2.949, 7.736, 16.369], [6.632, 9.148, 18.112]]}, "structure_after_r2SCAN": {"cell_angstrom": [10.5, 10.5, 29.0], "elements": "Si O Si O O O O O O Si O O O O Si Si O Si O Si O O O O Si O Si Si O O Si O O Si Si Si O O O Si O Si O O O Si Si Si Si O O O O O O O O O O O Si Si O O Si O O Si O O O O O O O Hf Hf O O Hf O O O Hf O O Hf O Hf O O Hf O Hf O O Hf Hf O O Hf O O Hf O O O O Hf Hf Hf O O O O O Hf O Hf O O O O O O O O Hf Hf O O O Hf Hf Hf O O O O O O Hf Hf O Ca Ca O O Ca O Nb O Ca O O O Ca O O Ca O Nb O", "tags": "0001010000110101000111100111100111110110010100100001100100011101111000111121211111212121212121111122121121212222111221222221121112212212122212221111111111111111111", "positions_angstrom": [[9.522, 5.212, 6.452], [1.116, 10.161, 7.663], [8.882, 2.516, 6.446], [6.898, 8.743, 14.251], [2.77, 6.05, 5.62], [9.076, 4.251, 16.48], [8.828, 3.955, 5.669], [6.67, 3.954, 9.018], [2.35, 8.626, 5.738], [1.227, 9.735, 6.073], [9.53, 7.1, 10.211], [5.209, 10.105, 15.965], [7.623, 1.512, 6.178], [4.139, 8.384, 9.979], [9.323, 7.994, 6.392], [2.933, 4.637, 9.254], [2.025, 3.406, 5.357], [4.542, 7.228, 8.903], [2.175, 1.933, 7.408], [4.081, 2.817, 11.403], [7.998, 1.574, 10.109], [0.149, 1.326, 9.169], [4.154, 4.004, 12.45], [5.944, 7.46, 8.084], [6.15, 8.318, 6.704], [3.437, 1.453, 11.894], [9.055, 6.493, 11.631], [10.271, 8.277, 9.443], [2.723, 0.2, 9.554], [8.635, 5.38, 7.82], [1.447, 2.0, 5.951], [4.996, 10.287, 13.299], [5.669, 2.507, 10.933], [3.474, 0.126, 12.834], [8.732, 0.403, 15.008], [0.238, 4.374, 10.858], [1.71, 0.561, 5.23], [3.456, 3.277, 9.949], [0.924, 3.837, 15.091], [3.375, 7.465, 6.188], [9.518, 6.581, 5.61], [6.003, 10.1, 14.57], [7.717, 8.217, 6.284], [4.201, 5.766, 9.586], [3.365, 7.484, 7.814], [2.111, 4.739, 6.334], [8.524, 8.375, 14.012], [8.258, 4.146, 8.795], [6.875, 0.624, 7.345], [3.033, 4.495, 7.629], [9.944, 7.774, 7.898], [7.151, 0.813, 14.663], [9.571, 1.779, 14.94], [5.924, 9.937, 6.797], [8.842, 2.826, 8.043], [9.595, 9.674, 9.972], [4.935, 7.755, 5.733], [0.576, 4.932, 6.832], [10.242, 9.147, 5.704], [1.382, 8.389, 9.846], [9.143, 0.596, 9.334], [6.583, 2.301, 9.632], [5.98, 1.523, 8.337], [1.464, 4.99, 9.837], [2.725, 9.207, 10.286], [9.303, 4.218, 10.033], [8.787, 7.31, 15.174], [1.67, 0.915, 8.56], [10.326, 1.927, 6.074], [8.086, 10.448, 8.19], [0.756, 3.066, 11.558], [2.831, 9.465, 11.881], [8.78, 0.937, 20.174], [1.851, 8.59, 19.466], [1.869, 4.511, 23.858], [3.271, 0.703, 16.066], [8.874, 5.956, 22.328], [2.52, 0.491, 14.054], [0.391, 3.745, 18.1], [10.714, 7.553, 19.756], [8.962, 3.485, 19.901], [1.826, 1.045, 20.167], [7.117, 2.12, 21.852], [10.718, 2.274, 19.73], [1.862, 2.068, 23.795], [5.55, 4.835, 16.406], [3.618, 3.363, 23.434], [1.903, 6.173, 20.21], [7.119, 3.37, 23.438], [3.85, 0.978, 18.051], [5.372, 9.762, 23.854], [3.53, 2.271, 19.656], [10.616, 7.363, 21.837], [3.645, 7.722, 19.779], [8.808, 10.131, 16.386], [3.671, 6.32, 18.284], [8.655, -0.122, 18.348], [5.398, 10.168, 18.537], [7.122, 10.09, 22.041], [8.875, 9.768, 23.852], [7.09, 2.373, 19.777], [3.622, 4.834, 22.042], [6.972, 1.103, 18.122], [7.141, 7.598, 19.709], [10.618, 10.089, 22.03], [5.472, 6.237, 20.129], [3.617, 2.113, 21.846], [1.61, 1.756, 16.388], [5.372, 0.705, 22.332], [10.622, 8.617, 23.42], [1.87, 0.702, 22.319], [10.611, 2.117, 21.84], [5.271, 3.438, 19.901], [9.986, 1.436, 17.941], [8.819, 6.242, 20.188], [8.87, 2.075, 23.804], [5.372, 5.952, 22.331], [4.48, 7.234, 15.32], [3.623, 8.615, 23.424], [7.132, 7.368, 21.846], [3.625, 7.362, 21.842], [3.624, 10.086, 22.034], [5.366, 4.514, 23.862], [10.557, 6.253, 18.184], [5.382, 8.805, 20.1], [1.871, 7.32, 23.79], [1.903, 3.537, 19.963], [1.967, 5.043, 18.538], [8.84, 4.91, 18.495], [8.882, 7.324, 23.802], [7.121, 4.841, 22.048], [9.152, 8.756, 19.473], [8.87, 0.709, 22.326], [1.871, 5.948, 22.324], [5.351, 4.902, 18.452], [5.365, 2.07, 23.808], [4.371, 2.209, 15.448], [5.377, 7.321, 23.8], [8.871, 4.518, 23.859], [10.621, 4.835, 22.038], [5.382, 0.948, 20.187], [7.127, 8.618, 23.43], [10.617, 3.364, 23.43], [1.873, 9.762, 23.845], [3.546, 4.281, 15.477], [6.642, 6.911, 16.023], [2.098, 6.032, 16.4], [7.198, 6.272, 18.152], [0.994, 2.132, 13.457], [7.097, 3.738, 18.255], [10.526, 2.799, 16.404], [8.993, 7.763, 12.618], [5.729, 5.11, 11.319], [3.54, 3.793, 18.042], [4.135, 8.668, 17.95], [9.254, 9.843, 13.908], [6.457, 2.705, 16.218], [10.319, 5.501, 11.996], [7.628, 5.81, 11.631], [10.465, 5.923, 15.631], [2.375, 9.161, 16.013], [3.227, 7.637, 16.531], [7.041, 8.999, 18.175]]}, "run_times": ["melt and quench of 2 cells with the learned potential PET-MAD, 64 runs (163 atoms): 3,437 to 7,328 s each on 4 vCPUs (AMD EPYC).", "r²SCAN relaxation, 128 runs (163 atoms): 124 to 927 s each on 16 vCPUs (AMD EPYC, Intel Xeon).", "HSE06 single point, 4 runs (163 atoms): 582 to 1,084 s each on 16 vCPUs (AMD EPYC, Intel Xeon)."]}